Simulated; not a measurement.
{"formula": "Zr10CrSb5", "space_group": "I422", "property": "altermagnetism and spin splitting", "method": {"name": "r²SCAN", "program": "dft", "known_error": "Its classing of a given order agreed with a second analysis for all 137 antiferromagnets in our tests, so it is as sure as the calculated order and structure."}, "notes": ["The values leave out spin–orbit coupling.", "The remaining notes are on the crystal's structure and ground state.", "r²SCAN puts the magnetic metals Cr, Fe and Co too low in energy beside many of their compounds, so one that has been made can seem unstable, most of all where that element is among its competing phases.", "r²SCAN can give a metal moments that are too large, or that the real one lacks, and can choose the wrong order."], "values": {"is_altermagnet": false, "largest_spin_moment_within_a_sphere_μB": 3.09}, "structure": {"cell": {"a": 11.192, "c": 5.59}, "sites": [["Zr", "4c", 0, 0.5, 0], ["Zr", "16k", 0.0775, 0.2173, 0.7586], ["Cr", "2a", 0, 0, 0], ["Sb", "2b", 0, 0, 0.5], ["Sb", "8j", 0.3373, 0.8373, 0.25]], "relaxed_in": "r²SCAN", "starting_structure": "a calculated one from the Materials Project"}, "ground_state": {"method": "r²SCAN", "program": "dft", "energy_above_hull_meV_per_atom": 17, "magnetic_order": "antiferromagnetic"}, "notes_on_the_results": {"notes": ["In the calculated order, spins are parallel out to 5.59 Å, and opposed in all of the Cr–Cr pairs at 8.39 Å and in none at 11.19 Å. The real crystal's pattern can be another.", "It isn't an altermagnet, since a translation takes one spin's atoms to the other's, which makes the two spins' bands the same at every k-point. None of the orders that were searched is one."]}}